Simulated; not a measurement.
{"formula": "NiAgZn2", "space_group": "R-3m", "property": "plasma frequency and Fermi velocity", "method": {"name": "r²SCAN", "program": "The DFT code and BoltzTraP2 26.3.1", "known_error": "In our tests on 28 metals, its plasma frequencies missed the measured ones by 13% in the median and were mostly too high, most of all in the magnets Fe and FeSn, at 1.7 and 2.6 times the measured."}, "notes": ["BoltzTraP2 interpolated the bands from 1064 irreducible k-points. The sums over the Fermi surface are at 300 K, without spin–orbit coupling. The plasma frequency is Drude's, unscreened. All electrons are taken to have one mean free path λ, which isn't calculated. Correlations that make electrons heavier are left out."], "structure": {"cell": {"a": 2.757, "c": 25.205}, "sites": [["Ni", "3a", 0, 0, 0], ["Ag", "3b", 0, 0, 0.5], ["Zn", "6c", 0, 0, 0.2584]], "relaxed_in": "r²SCAN", "starting_structure": "a calculated one from the Alexandria database"}, "values": {"plasma_frequency_eV": 6.83, "rms_fermi_velocity_1e5_m_per_s": 7.81, "resistivity_times_mean_free_path_1e-16_ohm_m2": 8.84, "lowest_plasma_frequency_eV": 6.39, "highest_plasma_frequency_eV": 7.62, "resistivity_times_mean_free_path_along_best_axis_1e-16_ohm_m2": 8.68, "resistivity_times_mean_free_path_along_worst_axis_1e-16_ohm_m2": 8.92}, "ground_state": {"method": "r²SCAN", "program": "dft", "energy_above_hull_meV_per_atom": 122, "magnetic_order": "none"}, "notes_on_the_results": {"notes": ["The plasma frequency is 6.39 eV in the ab plane and 7.62 along c, with a root mean square of 6.83. On their own k-mesh, these sums have 0.40 states per eV and atom at the Fermi level.", "The resistivity times λ is 8.92 × 10⁻¹⁶ Ω m² in the ab plane and 8.68 along c, with a harmonic mean of 8.84."]}, "run_times": {"this_property": ["r²SCAN single point with band energies, 4 runs (4 atoms, 784 k-points): from 8 s (bands at 160 k-points) to 20 s (bands at 420 k-points) on 4 vCPUs, summing to 59 s.", "r²SCAN single point with band energies (4 atoms, 784 k-points, bands at 1,064 k-points): 11 s on 16 vCPUs (Intel Xeon).", "BoltzTraP2, band interpolation and Boltzmann transport, 3 runs (4 atoms, 4 bands): from 10 s (160 irreducible k-points) to 16 s (1,064 irreducible k-points) on 4 vCPUs (AMD EPYC), summing to 36 s.", "Together these used 9.3 vCPU-minutes."]}}